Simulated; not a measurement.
{"step": "ScCl3* + H* → ScCl2* + HCl*", "face": "Al₃Sc(111)", "about": "Part of a network of reactions for the thermal atomic layer deposition of Al3Sc on itself. The slab was cut from the crystal at rev-vdW-DF2's lattice (a = 4.094 Å), and is 7.3 Å thick, with its lowest 50% of atoms held and Al and Sc outermost. In rev-vdW-DF2 it had the lowest surface energy of 9 endings of 5 low-index faces that aren't polar, each in its smallest cell, at chemical potentials midway between those of the film's equilibria with its two neighbouring solids. In rev-vdW-DF2's tests of this slab with Cl, CO and an adatom, a finer k-mesh than the energies' moved an energy of adsorption by up to 0.03 eV (2.3%), a wider cell (where the site was the same) by 0.04 eV (2.8%), and more held layers by 0.11 eV (7.6%), where the percentages are of those energies' mean size.", "method": "Plane-wave PAW DFT in our DFT code. rev-vdW-DF2 made the structures and vibrations, from starts that learned potentials proposed, and r²SCAN+rVV10, optB88-vdW and RPBE are single points on those structures. optB88-vdW is close kin to rev-vdW-DF2, so their agreement shows little, and RPBE has no dispersion, so it binds large fragments too weakly. A star marks what is adsorbed. Each fragment is alone in its cell on a clean face, where a film that grows is crowded and rough. Energies are electronic, with no zero-point energy unless they say so. The slab is Al48Sc16, with its lowest 32 atoms held, in a cell of 1.16 nm² by 22.5 Å, with a dipole correction. Its k-mesh is 2×2 shifted for structures and 3×3 shifted for energies, which are extrapolated from a Gaussian smearing of 0.2 eV. Each energy had a search for lower electronic states. rev-vdW-DF2's also tested for a magnet, and the other methods have spin only where it found one. Wavenumbers are with the slab held still, so by the reduced mass the stretch of a bond to one of its atoms is too low, by up to about half where that atom is much the lighter. Reactants and products are each at their lowest found, and apart, from runs that aren't among those timed here. For a metal complex that any cycle doses, a whole silane, H2, O2, O3 and N2O, that is only among the forms in which it lands from the gas. Atoms count as bonded within 1.22 times the sum of their covalent radii plus 0.1 Å, and hollows of different stacking aren't told apart.", "search": "The learned potential PET-MAD began 36 scans and 80 guesses with the bonds half made, and refined the lowest. DFT tried 1 of the lowest paths, and a lower one may exist. Moves between sites and conformers are taken to be faster than the step. One calculator jumped between all these structures, which is the likely cause of any warning on its trajectory's energy.", "known_errors": ["Against 15 barriers of small molecules on Ru, Rh, Ir and NiAl, derived from measurements (three are those of functionals that match molecular beams, one of them RPBE), the mean absolute error was 0.41 eV (46% of the mean size) in rev-vdW-DF2, 0.50 (55%) in r²SCAN+rVV10, 0.35 (39%) in optB88-vdW and 0.16 (18%) in RPBE. On average rev-vdW-DF2 put the 7 from the gas 0.56 eV (77%) too low, the 5 splittings on the surface 0.29 eV (31%) too low and the 3 recombinations 0.28 eV (22%) too high. In rev-vdW-DF2, 29 differences between them of over 0.2 eV (0.87 on average) were 58% off, and 86% had the right sign. So rev-vdW-DF2 missed our pass mark (0.2 eV and 25%, with differences under 50% off and 85% right in sign). RPBE met it. Trends between faces are barely tested. No measured case had a halogen, a precursor or a large ligand, or was on Mo or a silicide.", "In all 26 whole reactions that were checked against tabulated enthalpies (of metal halides, carbonyls and RuO₄), all four methods put the way from the gaseous precursor to the film too far uphill, by a mean 1.6 to 1.9 eV a molecule (47% to 57% of the mean size). Their spread doesn't show this error, and how it's shared among the steps is unknown.", "A random 162 steps were searched again on PET-MAD alone, about three times as hard and from another seed. In rev-vdW-DF2 its top was over 0.1 eV lower (about 14% of a typical barrier) in 24, and that much higher in 11. Only 10 of the lower ones were converged saddles that lead to the products, and those were at most 0.5 eV lower.", "As a test of the program alone, VASP made r²SCAN+rVV10 single points on the same structures for 1099 steps of smaller fragments without spin. Its barriers differed from our DFT code's by a mean 0.004 eV (0.6% of their mean size), and by at most 0.03."], "outcome": "On the lowest proposed path DFT found no saddle, and its products relaxed straight back to the reactants. The path may rise further, so the barrier is a lower bound for it. The top is no stationary point: DFT relaxed it with its reacting coordinates held where PET-MAD's path was highest, and with springs on any other bond within the adsorbate that was about to part.", "top_above_the_reactants_eV": {"rev-vdW-DF2": 2.46, "r²SCAN+rVV10": 2.59, "optB88-vdW": 2.55, "RPBE": 2.27, "range": "0.32 eV, 13% of their mean size (0.13 eV without RPBE)"}, "reaction_energy_eV": {"rev-vdW-DF2": 2.46, "r²SCAN+rVV10": 2.58, "optB88-vdW": 2.55, "RPBE": 2.28, "range": "0.30 eV, 12% of their mean size (0.12 eV without RPBE)", "signs": "agree"}, "rates": {"about": "By transition-state theory, at kT/h over the highest in free energy of the top and the two sides, with no tunnelling, diffusion or count of equivalent paths. Where two fragments meet, a constant is per site, and is to be multiplied by both coverages. The adsorbate's atoms vibrate harmonically on a rigid slab, with imaginary modes and those under 50 cm⁻¹ raised to that, which understates the entropy of what is loosely bound.", "°C": [200, 300, 400], "forward": {"rev-vdW-DF2_zero_point_change_to_the_top_eV": -0.03, "rev-vdW-DF2_prefactor_over_the_top_at_300_°C_per_s": "2.2e+14", "log10_rate_constant_per_s": {"rev-vdW-DF2": [-11.6, -7.0, -3.8], "r²SCAN+rVV10": [-13.1, -8.2, -4.8], "optB88-vdW": [-12.6, -7.8, -4.4], "RPBE": [-9.6, -5.3, -2.3], "range": [3.5, 2.9, 2.5], "range_without_RPBE": [1.5, 1.2, 1.0]}}, "backward": {"rev-vdW-DF2_zero_point_change_to_the_top_eV": -0.04, "rev-vdW-DF2_prefactor_over_the_top_at_300_°C_per_s": "2.6e+12", "log10_rate_constant_per_s": {"rev-vdW-DF2": [12.9, 12.8, 12.7], "r²SCAN+rVV10": [12.6, 12.6, 12.6], "optB88-vdW": [12.9, 12.8, 12.8], "RPBE": [13.0, 12.9, 12.8], "range": [0.4, 0.3, 0.2], "range_without_RPBE": [0.3, 0.2, 0.2]}}}, "in_rev-vdW-DF2": {"apart": {"ScCl3*": "Sc to 3 Al; Cl to 1 Sc (×3)", "H*": "H to 2 Al and 1 Sc", "ScCl2*": "Sc to 3 Al and 2 Sc; Cl to 1 Sc (×2)", "HCl*": "Cl to 1 Sc"}, "along_the_path": {"before": {"eV_against_the_top_on_the_structures_mesh": -2.32, "parting_Sc1–Cl3_Å": 2.48, "forming_Cl3–H5_Å": 3.28, "bonded": "Sc to 3 Al; Cl to 1 Sc (×3); H to 2 Al and 1 Sc"}, "top": {"eV_against_the_top_on_the_structures_mesh": 0.0, "parting_Sc1–Cl3_Å": 4.44, "forming_Cl3–H5_Å": 1.33, "bonded": "Sc to 3 Al and 2 Sc; Cl to 1 Sc (×3)"}}, "at_the_top": {"bonds_to_the_slab_Å": {"Sc1–Al(s)": [2.68, 2.95, 2.95], "Sc1–Sc(s)": [3.6, 3.6], "Cl2–Sc(s)": [2.65], "Cl3–Sc(s)": [2.93], "Cl4–Sc(s)": [2.65]}, "own_bonds_Å": {"Sc1–Cl2": 2.44, "Sc1–Cl4": 2.44, "Cl3–H5": 1.33}, "bader_charge_e": -0.22, "bader_charges_e": {"Sc1": 1.44, "Cl2": -0.74, "Cl3": -0.4, "Cl4": -0.74, "H5": 0.21}, "work_function_eV": {"clean": 4.43, "with_it": 4.36}, "d_band_centre_of_the_bonded_atoms_when_clean_eV": 1.95, "largest_move_of_a_slab_atom_Å": 0.35, "wavenumbers_cm-1": "419i 80i 47 57 61 76 80 104 140 141 210 228 284 317 2213", "structure_Å": "Sc1 0.00 0.00 2.03; Cl2 -1.88 1.42 2.66; Cl3 3.87 2.02 2.81; Cl4 0.24 -2.34 2.65; H5 4.80 1.61 1.95; Sc(s) 0.44 -3.00 0.08; Sc(s) -2.38 1.89 0.09; Al(s) 0.50 1.95 -0.12; Al(s) 1.94 -0.54 -0.12; Al(s) -1.05 -0.60 -0.36; Sc(s) 3.37 1.95 -0.07"}}, "run_times": ["a search for a fragment's poses with the learned potential PET-MAD (68 atoms): 501 s on 16 vCPUs (AMD EPYC).", "a search for a step's saddles with the learned potential PET-MAD (69 atoms): 570 s on 16 vCPUs (AMD EPYC).", "rev-vdW-DF2 search for a saddle and its ends in our DFT code, with the learned potential PET-MAD choosing the steps (69 atoms): 449 s on 16 vCPUs (AMD EPYC).", "rev-vdW-DF2 relaxation of a slab in our DFT code (64 atoms): 17 s on 16 vCPUs (AMD EPYC).", "rev-vdW-DF2 single point on a slab in our DFT code, with a search for lower electronic states, 3 runs (64 to 69 atoms): 12 to 198 s each on 16 vCPUs (AMD EPYC).", "r²SCAN+rVV10 single point on a slab in our DFT code, with a search for lower electronic states, 2 runs (64 to 69 atoms): 69 to 98 s each on 16 vCPUs (AMD EPYC).", "optB88-vdW single point on a slab in our DFT code, with a search for lower electronic states, 2 runs (64 to 69 atoms): 29 to 35 s each on 16 vCPUs (AMD EPYC).", "RPBE single point on a slab in our DFT code, with a search for lower electronic states, 2 runs (64 to 69 atoms): 25 to 29 s each on 16 vCPUs (AMD EPYC).", "rev-vdW-DF2 force constants of an adsorbate by finite differences in our DFT code (69 atoms): 372 s on 16 vCPUs (AMD EPYC)."]}